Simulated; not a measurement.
{"formula": "Be3Al2Si6O18", "space_group": "P6/mcc", "property": "relaxed structure and ground state", "method": {"name": "MS2", "program": "VASP 6.6.1", "in_general": "The crystal is relaxed with density functional theory in VASP, a plane-wave PAW code, using MS2, a meta-GGA functional, with spin. DFT starts from a learned potential's guess (PET-MAD or PET-OMat) where that lies near the starting structure, and from the starting structure too where the guess goes far. A few collinear magnetic orders are tried wherever a moment survives, and the relaxation keeps the starting symmetry unless such an order lowers it. All this is at 0 K, for perfectly ordered crystals, without zero-point energy, spin–orbit coupling, a Hubbard U or long-range dispersion forces. VASP gives the energies, forces and stresses, and our own optimiser moves the atoms and the cell, with the stress corrected for the finite cutoff. In our tests, runs on one structure settled in states up to 0.17 eV per atom apart, and volumes were up to 8% too small."}, "structure": {"cell": {"a": 9.209, "c": 9.204}, "sites": [["Be", "6f", 0.5, 0, 0.25], ["Al", "4c", "1/3", "2/3", 0.25], ["Si", "12l", 0.1157, 0.3882, 0], ["O", "12l", 0.0737, 0.7637, 0], ["O", "24m", 0.1452, 0.4991, 0.1457]], "relaxed_in": "MS2", "starting_structure": "a measured one from the Crystallography Open Database", "before_relaxation": {"space_group": "P6/mcc", "cell": {"a": 9.208, "c": 9.188}, "sites": [["Be", "6f", 0.5, 0, 0.25], ["Al", "4c", "1/3", "2/3", 0.25], ["Si", "12l", 0.1159, 0.3876, 0], ["O", "12l", 0.0734, 0.7631, 0], ["O", "24m", 0.1456, 0.4985, 0.1453]]}}, "values": {"volume_Å3_per_atom": 11.66, "density_g_per_cm3": 2.64, "formation_energy_eV_per_atom": -2.895, "band_gap_eV": 5.87, "least_direct_gap_eV": 5.95, "magnetic_order": "none"}, "measured": ["Measured at an unlisted temperature: a = 9.208 Å and c = 9.188 Å (Hazen et al., American Mineralogist 71, 977, 1986; COD 9001018). The relaxed volume is 0.2% larger. In the measured cell, the relaxed fractional coordinates put every atom within 0.01 Å of its measured place."], "notes_on_the_results": {"notes": ["Relaxed Be₃Al₂Si₆O₁₈: space group P6/mcc, 58 atoms in the primitive cell, 11.66 Å³ per atom, 2.64 g/cm³", "Neighbours: Be has 4 O at 1.65 Å [BeO₄, with angles of 91, 109 and 132°]. Al has 6 O at 1.91 Å [AlO₆ octahedron, angles 76 to 97°]. Si has 4 O (2 at 1.60 and 2 at 1.62 Å) [SiO₄ tetrahedron]. O1 has 2 Si at 1.60 Å (168° apart). O2 has 1 Si at 1.62 Å, 1 Be at 1.65 Å and 1 Al at 1.91 Å. The shortest Be–Al distance is 2.66 Å, Be–Si 2.93 Å, Si–Si 3.18 Å and Al–Si 3.28 Å.", "Formation energy: −2.895 eV per atom, from hcp Be (space group P6_3/mmc), fcc Al (space group Fm-3m), Si (space group Fd-3m) and O₂ molecules.", "Magnetism: no moments survive from a start with parallel spins.", "Band gap (MS2): 5.87 eV, indirect, from K to Γ. The least direct gap is 5.95 eV, at Γ."]}, "run_times": {"this_calculation": ["The learned potential PET-MAD, first guess at the structure, which DFT may not use (58 atoms): 14 s on 4 vCPUs (Intel Xeon).", "VASP, MS2 single point (58 atoms, 2×2×2 k-mesh, spin-polarised, light settings): 22 min on 4 vCPUs (AMD EPYC).", "VASP, MS2 single point (58 atoms, 4×4×4 k-mesh): 8.7 min on 16 vCPUs (AMD EPYC).", "The learned potential PET-OMat, finite-difference Hessian to precondition DFT's relaxation (58 atoms): 9 s on 4 vCPUs (AMD EPYC).", "VASP, MS2 relaxation (58 atoms, 2×2×2 k-mesh, 3 steps): 9.7 min on 16 vCPUs (AMD EPYC).", "VASP, MS2 single point with band energies (58 atoms, 3×3×3 k-mesh, bands at 66 k-points): 41 min on 16 vCPUs (AMD EPYC).", "Together these used 17 vCPU-hours."]}}